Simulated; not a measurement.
{"formula": "Pd5TlP", "space_group": "P4/mmm", "property": "phonon-limited electrical resistivity", "method": {"name": "Harmonic phonons and their coupling to the electrons by linear response in r²SCAN, without spin–orbit coupling, and then the Boltzmann equation, whose result our own script scales to the converged plasma energy", "program": "dft", "known_error": "In our tests it gave 0.35 to 1.6 times the measured resistivities of 37 compounds, and typically 0.85 times."}, "notes": ["The mesh of phonons stands for a supercell 12 Å wide. The electrons' smearing of 0.4 eV, with which the phonons were calculated, can hide a weak charge-density wave. For the sums over the Fermi surface, the phonons and their coupling were interpolated onto a much denser mesh.", "The resistivity that is given without an axis is the inverse of the conductivity's mean over directions, the mean free path is a mean too, and the plasma energy a root mean square.", "The mean free path isn't scaled to the converged plasma energy, and its convergence with the mesh for the Fermi surface wasn't checked. With an eighth of the points on the mesh for the Fermi surface, the resistivity comes out within 1%, and the wire's differs by under 1%. The full mesh's density of states is within 3% of the converged one. The phonons' own mesh wasn't refined. At q = (0.5, 0, 0), q = (0.5, 0, 0.5), q = (0.5, 0.5, 0) and q = (0.5, 0.5, 0.5) in the reciprocal axes of the cell that is given, where a distortion would double the primitive cell, the phonons are merely interpolated, so an instability there could be missed.", "Spin–orbit coupling is left out, which may matter with Tl.", "In our tests on 20 superconductors, λ in r²SCAN was typically 1.5 times the value inferred from experiment."], "values": {"resistivity_300K_microohm_cm": 14, "resistivity_by_axis_300K_microohm_cm": {"a": 17, "c": 10}, "resistivity_rise_300K_percent_per_K": 0.36, "resistivity_77K_microohm_cm": 2.5, "resistivity_of_8nm_wire_along_best_of_three_axes_300K_microohm_cm": 34, "current_weighted_mean_free_path_300K_nm": 26, "drude_lifetime_300K_fs": 33, "electronic_thermal_conductivity_by_wiedemann_franz_300K_W_per_m_K": 53, "plasma_energy_eV": 3.3, "plasma_energy_by_axis_eV": {"a": 3.0, "c": 3.7}, "root_mean_square_fermi_speed_1e6_m_per_s": 0.68, "states_of_both_spins_at_fermi_level_per_eV_per_atom": 0.14, "electron_phonon_coupling_lambda": 0.13, "transport_electron_phonon_coupling": 0.13, "phonon_energy_below_which_half_of_the_transport_coupling_lies_meV": 12, "phonon_energy_below_which_half_of_the_resistivity_at_77K_lies_meV": 10}, "structure": {"cell": {"a": 3.964, "c": 7.068}, "sites": [["Pd", "1a", 0, 0, 0], ["Pd", "4i", 0, 0.5, 0.3034], ["Tl", "1c", 0.5, 0.5, 0], ["P", "1b", 0, 0, 0.5]], "relaxed_in": "r²SCAN", "starting_structure": "a calculated one from the Materials Project"}, "ground_state": {"method": "r²SCAN", "program": "dft", "energy_above_hull_meV_per_atom": 0, "magnetic_order": "none"}, "notes_on_the_results": {"notes": ["In μΩ cm, the resistivity is 1207 times the transport coupling, λ_tr, over the square of the plasma energy in eV, times 0.96 for how fully 300 K excites the phonons, and times 0.99 for the rest: the current favours the states that scatter least, and the bands change within kT of the Fermi level. The rise with temperature and the value at 77 K are by Ziman's formula, which at 77 K lay 10 to 80% above the full Boltzmann equation in our tests.", "The wire is a square one along c, the best of three directions at right angles, whose walls scatter every electron diffusely. Wires in other directions may differ: in our two tests on cubic metals, they gave up to 7% more in NiAl, and about twice as much in ReO₃."]}, "run_times": {"this_property": ["r²SCAN single point, 2 runs (7 atoms): 7 s (96 k-points) and 16 s (810 k-points) on 4 vCPUs (Intel Xeon).", "r²SCAN relaxation (7 atoms, 384 k-points, 4 steps): 17 s on 4 vCPUs (Intel Xeon).", "r²SCAN DFPT electron–phonon coupling with its ground state, Boltzmann resistivity and Eliashberg equations (7 atoms, 486 k-points, 18-point q-mesh, 9,216-point fine k- and q-mesh): 5.6 min on 60 vCPUs (Intel Xeon).", "Together these used 5.7 vCPU-hours."]}}